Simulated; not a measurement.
{"formula": "Li2CaUTe4", "space_group": "P2/m", "property": "orbital make-up of the electronic states", "method": {"name": "r²SCAN+rVV10, with Löwdin's projections of the states", "program": "our DFT code", "known_error": "In our tests on 61 crystals, our DFT code and VASP agreed within 0.05 eV on a centre and 1 point on a share nine times in ten, but another choice of orbitals often changes a share by 10 to 60% of itself, and typically moves a centre by 0.1 eV, or by 0.3 for an early metal's d and 0.7 for a metal's p."}, "notes": ["Our DFT code projects the states on free atoms' orbitals, made orthogonal by Löwdin's method, and our own script averages over energy, so counts and shares are approximate.", "A shell's centre is the mean energy of the middle 80% of its filled states, over all its element's atoms, and its marks are the means around their 10% and 90% points. Its count includes its share of the bonds, so a formally empty shell has one too.", "Energies are from the Fermi level, and states are counted down to −12 eV, or −17 for U 6d, Te 5s and Te 5p. A shell may have gaps between its marks, so its centre is a mean and needn't be a level. Weight in a distant band can pull a mark far out, and the centre too.", "In reality the 5f states of U are much changed by spin–orbit coupling and by correlation, which are left out, so their figures are only a rough guide.", "Densities of states are of both spins, and are converged to about 5%, except beside narrow peaks and in dips. Those at the Fermi level are averaged over about 0.1 eV, so beside a steep edge they take in its tail.", "The rest of the states lies in shells that aren't named, such as most elements' outer s, or in no orbital, as between the atoms. Most metals' empty p shells aren't projected on, so their neighbours' counts and shares take in part of that weight.", "The empty d shell of Ca is projected on for the shares, and not for the counts.", "The d shells of Ca and U are wide enough to take in part of the neighbours' states, so their weight in the filled states and at the Fermi level can be too high.", "These states are calculated without spin–orbit coupling, which would split Te 5p.", "The remaining notes are on the crystal's structure and ground state.", "A partly filled 5f shell has several states in r²SCAN, and a calculation can end in one that is up to 0.1 eV per atom above the lowest, with another gap and another ranking of the magnetic orders. In our tests, r²SCAN's volumes for metals with moments on uranium ran from 4% too small to 7% too large.", "DFT can miss strong correlation in the 5f bands of uranium, so the real states at the Fermi level may be quite different.", "r²SCAN+rVV10 can give a metal moments that are too large, or that the real one lacks, and can choose the wrong order."], "caution": "The crystal's structure or ground state is in some doubt; see the notes after the results.", "structure": {"cell": {"a": 7.425, "b": 4.402, "c": 7.559, "beta": 109.7}, "sites": [["Li", "1a", 0, 0, 0], ["Li", "1f", 0, 0.5, 0.5], ["Ca", "1e", 0.5, 0.5, 0], ["U", "1g", 0.5, 0, 0.5], ["Te", "2m", 0.244, 0, 0.7383], ["Te", "2n", 0.2426, 0.5, 0.2544]], "relaxed_in": "r²SCAN+rVV10", "starting_structure": "a calculated one from the Alexandria database"}, "values": {"filled_shells": {"U 6d": {"electrons_per_atom": 2.5, "centre_eV": null, "lower_mark_eV": null, "upper_mark_eV": -1.7}, "U 5f": {"electrons_per_atom": 2.9, "centre_eV": -1.11, "lower_mark_eV": -2.2, "upper_mark_eV": -0.5}, "Te 5s": {"electrons_per_atom": 1.7, "centre_eV": -10.79, "lower_mark_eV": -11.3, "upper_mark_eV": -9.8}, "Te 5p": {"electrons_per_atom": 4.8, "centre_eV": -2.37, "lower_mark_eV": -3.7, "upper_mark_eV": -1.3}}, "states_at_the_fermi_level_per_eV_per_atom": 0.24, "mean_states_per_eV_per_atom_in_ranges_from_the_fermi_level": {"−1.5 to 0 eV": 0.54, "−0.3 to 0 eV": 0.12, "0 to 0.3 eV": 0.34, "0 to 1.5 eV": 0.69}, "shares_at_the_fermi_level_percent": {"U 5f": 70, "Te 5p": 20, "Ca 3d": 3, "U 6d": 3, "Te 5s": 1, "the rest": 3}, "states_at_the_fermi_level_per_eV_per_atom_of_its_element": {"Ca 3d": 0.062, "U 6d": 0.062, "U 5f": 1.33, "Te 5s": 0.003, "Te 5p": 0.096}}, "ground_state": {"method": "r²SCAN+rVV10", "program": "our DFT code", "energy_above_hull_meV_per_atom": 44, "magnetic_order": "antiferromagnetic", "kind_of_order_is_decided_in_this_method": false}, "notes_on_the_results": {"notes": ["Part of U 6d lies far down, among the s bands, which pull its lower mark down to −10.8 eV, and can pull its centre too, which comes out at −3.70 eV, so neither is given as a value.", "Within 1.5 eV of the Fermi level the density of states, per eV and atom and averaged over about 0.1 eV, is highest (2.12) at +1.40 eV. Within 1.5 eV of the Fermi level it is lowest (0.069) at −0.30 eV.", "The remaining notes are on the crystal's structure and ground state.", "The ground state's moments on uranium are the spins alone, without the orbital moments that spin–orbit coupling brings. The real moments on uranium, and their order, may be quite different, and in many such metals they vanish.", "The magnetic order is undecided, since the lowest states are too close to rank with confidence."]}, "run_times": {"this_property": ["Our DFT code, r²SCAN+rVV10 single point with density of states, 2 runs (16 atoms, 120 k-points, 675-point k-mesh for the density of states, spin-polarised): 7.2 to 8.2 min each on 16 vCPUs (Intel Xeon).", "Of these, the runs added for the analysis of the shells (methods run: r²SCAN+rVV10) used 2.2 vCPU-hours.", "Of these, the runs added for the analysis of the Fermi level (methods run: r²SCAN+rVV10) used 1.9 vCPU-hours.", "A calculation may also rest on runs that weren't added for it."]}}